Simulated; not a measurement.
{"formula": "C12H28Cl2CuN4O2", "space_group": "P-1", "property": "refractive index and optical absorption", "method": {"name": "r²SCAN+rVV10 by independent particles, moved to HSE06's gap, without excitons, local fields, phonons or spin–orbit coupling", "program": "dft", "known_error": "We have no test on magnets, and in our tests on 54 other crystals with direct gaps over 1.2 eV, it missed the refractive index measured below the gap by 3% on average."}, "notes": ["The onsets share the error of HSE06's gap. In our tests on nine magnetic oxides of copper, HSE06's gap was always wider than the measured one, by 1.4 eV on average.", "The remaining notes are on the crystal's structure and ground state.", "r²SCAN binds monovalent Cu in halides too weakly against divalent Cu and the metal, by 0.3 to 0.5 eV for each Cu atom in our tests against measurement. So it makes the real CuCl, CuBr and CuI unstable, and halides with less Cu too stable.", "Without a U, the gap in r²SCAN+rVV10 of a compound with moments on an open d shell can be several times too narrow.", "r²SCAN+rVV10 can choose the wrong magnetic order, or give one to a crystal that really has none."], "caution": "Some of these results are doubtful; see the notes after them.", "structure": {"cell": {"a": 6.443, "b": 7.712, "c": 8.575, "alpha": 95.85, "beta": 108.44, "gamma": 96.41}, "sites": [["N", "2i", 0.1659, 0.1492, 0.8922], ["N", "2i", 0.2283, 0.2554, 0.2488], ["H", "2i", 0.0463, 0.6159, 0.8368], ["H", "2i", 0.0743, 0.1511, 0.7715], ["H", "2i", 0.0805, 0.3904, 0.961], ["H", "2i", 0.1508, 0.8355, 0.6827], ["H", "2i", 0.1545, 0.6212, 0.5853], ["H", "2i", 0.1651, 0.5021, 0.343], ["H", "2i", 0.1515, 0.014, 0.4471], ["H", "2i", 0.3067, 0.0988, 0.8933], ["H", "2i", 0.3321, 0.4087, 0.9178], ["H", "2i", 0.3607, 0.1291, 0.6312], ["H", "2i", 0.4318, 0.4748, 0.2153], ["H", "2i", 0.4851, 0.3409, 0.4788], ["H", "2i", 0.4786, 0.1245, 0.3806], ["H", "2i", 0.4992, 0.2633, 0.1661], ["Cu", "1a", 0, 0, 0], ["C", "2i", 0.0476, 0.7106, 0.6139], ["C", "2i", 0.0755, 0.3699, 0.2809], ["C", "2i", 0.2316, 0.3332, 0.9766], ["C", "2i", 0.2464, 0.1436, 0.5101], ["C", "2i", 0.3616, 0.3372, 0.158], ["C", "2i", 0.3754, 0.2191, 0.4068], ["O", "2i", 0.0994, 0.2581, 0.5405], ["Cl", "2i", 0.3041, 0.8441, 0.0963]], "relaxed_in": "r²SCAN+rVV10", "starting_structure": "a measured one from the Crystallography Open Database"}, "values": {"refractive_index_at_long_wavelengths": 1.64, "electronic_permittivity": 2.7, "refractive_index_at_589_nm": 1.66, "refractive_index_at_589_nm_by_polarisation": {"at 9° from c": 1.63, "at 27° from b": 1.66, "at 30° from a": 1.7}, "birefringence_at_long_wavelengths": 0.055, "birefringence_at_589_nm": 0.064, "abbe_number": 40, "onset_of_direct_absorption_at_1_per_μm_eV": 3.36, "onset_above_band_gap_eV": 0.23, "onset_of_direct_absorption_at_10_per_μm_eV": 5.48, "direct_absorption_at_589_nm_per_μm": 0, "efficiency_of_an_ideal_solar_cell_0.5_μm_thick_by_direct_absorption_percent": 1.5}, "ground_state": {"method": "r²SCAN+rVV10", "program": "dft", "energy_above_hull_meV_per_atom": 163, "magnetic_order": "antiferromagnetic"}, "notes_on_the_results": {"notes": ["Every transition is moved up by 1.86 eV, which makes the least direct gap 3.17 eV, as in HSE06. The band gap in HSE06 is 3.13 eV, and without phonons nothing is absorbed between the two.", "The transition across r²SCAN+rVV10's least direct gap is forbidden or nearly so: its Kane energy 2|p|²/m is under 0.01 eV. The first transition at that point whose mean Kane energy is 1 eV or more lies 2.46 eV higher.", "Some polarisation reaches 1 per μm at 3.18 eV, and each has done so by 4.63 eV. But they don't all reach it at once until 7.08 eV.", "Up to 10 eV, the mean ε₂, smoothed by 0.1 eV, has 5 peaks, of which the lowest in energy and the most prominent are 0.21 at 3.5 eV, 1.6 at 5.6 eV, 0.57 at 6.1 eV and 1.5 at 9.3 eV.", "Sunlight (AM1.5G) offers 1.3 mA/cm² above the band gap of 3.13 eV, of which a film 500 nm thick on a mirror, with no reflection at its front, absorbs 0.6. With only the radiative loss of a perfect absorber with that gap, a film's efficiency would be 1.5%. That is as uncertain as the absorption near the edge.", "The shift exceeds the gap that it corrects, so the strength of the absorption near the edge is uncertain. Where that absorption is strong, the index is uncertain too, even at long wavelengths. In a magnet one shift for all transitions is crude, and those within an ion's own shell, which colour many such crystals, are missing.", "The remaining notes are on the crystal's structure and ground state.", "Its volume ends 7% smaller than in the measured structure from which it began. The calculation leaves out thermal and zero-point expansion."]}, "run_times": {"this_property": ["HSE06 single point with band energies (98 atoms, 12 k-points, bands at 6 k-points, spin-polarised): 1.8 min on 32 vCPUs (Intel Xeon).", "r²SCAN+rVV10 single point with independent-particle optics (98 atoms, 60 k-points, 351 bands, k·p interpolation between the k-points, spin-polarised): 4.1 min on 16 vCPUs (AMD EPYC).", "r²SCAN+rVV10 single point with independent-particle optics (98 atoms, 60 k-points, 1 k-point for the optics, 113 empty bands, spin-polarised): 3.2 min on 16 vCPUs (AMD EPYC).", "Together these used 2.9 vCPU-hours."]}}